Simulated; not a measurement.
{"formula": "LaNi2Cu", "space_group": "R-3m", "property": "plasma frequency and Fermi velocity", "method": {"name": "r²SCAN", "program": "The DFT code and BoltzTraP2 26.3.1", "known_error": "In our tests on 28 metals, its plasma frequencies missed the measured ones by 13% in the median and were mostly too high, most of all in the magnets Fe and FeSn, at 1.7 and 2.6 times the measured."}, "notes": ["BoltzTraP2 interpolated the bands from 290 irreducible k-points. The sums over the Fermi surface are at 300 K, without spin–orbit coupling. The plasma frequency is Drude's, unscreened. All electrons are taken to have one mean free path λ, which isn't calculated. Correlations that make electrons heavier are left out."], "values": {"plasma_frequency_eV": 3.32, "rms_fermi_velocity_1e5_m_per_s": 3.26, "resistivity_times_mean_free_path_1e-16_ohm_m2": 15.6, "lowest_plasma_frequency_eV": 2.67, "highest_plasma_frequency_eV": 4.34, "resistivity_times_mean_free_path_along_best_axis_1e-16_ohm_m2": 9.67, "resistivity_times_mean_free_path_along_worst_axis_1e-16_ohm_m2": 22.6}, "structure": {"cell": {"a": 5.097, "c": 24.833}, "sites": [["La", "3a", 0, 0, 0], ["La", "6c", 0, 0, 0.1361], ["Ni", "18h", 0.1657, 0.8343, 0.4142], ["Cu", "3b", 0, 0, 0.5], ["Cu", "6c", 0, 0, 0.3326]], "relaxed_in": "r²SCAN", "starting_structure": "a calculated one from the Alexandria database"}, "ground_state": {"method": "r²SCAN", "program": "dft", "energy_above_hull_meV_per_atom": 14, "magnetic_order": "none"}, "notes_on_the_results": {"notes": ["The plasma frequency is 2.67 eV in the ab plane and 4.34 along c, with a root mean square of 3.32. On their own k-mesh, these sums have 0.62 states per eV and atom at the Fermi level.", "The resistivity times λ is 22.6 × 10⁻¹⁶ Ω m² in the ab plane and 9.67 along c, with a harmonic mean of 15.6."]}, "run_times": {"this_property": ["r²SCAN single point with band energies (12 atoms, 256 k-points, bands at 58 k-points): 24 s on 4 vCPUs (AMD EPYC).", "r²SCAN single point with band energies, 4 runs (12 atoms, 256 k-points): from 12 s (bands at 132 k-points) to 25 s (bands at 320 k-points) on 16 vCPUs (AMD EPYC), summing to 79 s.", "BoltzTraP2, band interpolation and Boltzmann transport, 3 runs (12 atoms, 11 bands): from 4 s (58 irreducible k-points) to 5 s (290 irreducible k-points) on 4 vCPUs (AMD EPYC), summing to 13 s.", "Together these used 24 vCPU-minutes."]}}